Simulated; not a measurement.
{"formula": "LiSc2Te3", "space_group": "Immm", "property": "Bader charges", "method": {"name": "r²SCAN+rVV10, with Bader's analysis of the density", "program": "our DFT code", "known_error": "In our tests on over 100 crystals, our DFT code's and VASP's mean charges of an element differed by 0.01 e in the median, and by about 0.3 e at most, in perchlorates, where our DFT code's match a calculation with all the electrons."}, "notes": ["A Bader charge is not an oxidation state: in a salt it's usually smaller, and in an alloy it also counts how the atoms share the space.", "Our own script averages the atoms' charges, and gives any maximum of the density on a bond between two like atoms of a non-metal or metalloid to those atoms.", "Electrons between the atoms, as in an electride, count as an atom's unless the density has a maximum there.", "The values leave out spin–orbit coupling."], "structure": {"cell": {"a": 4.118, "b": 5.862, "c": 12.528}, "sites": [["Li", "2a", 0, 0, 0], ["Sc", "4i", 0, 0, 0.3344], ["Te", "2d", 0.5, 0, 0.5], ["Te", "4j", 0.5, 0, 0.1668]], "relaxed_in": "r²SCAN+rVV10", "starting_structure": "a calculated one from the Alexandria database"}, "values": {"mean_charges_e": {"Li": 0.9, "Sc": 1.62, "Te": -1.38}, "mean_basin_volumes_Å3": {"Li": 4.0, "Sc": 12.2, "Te": 40.9}}, "ground_state": {"method": "r²SCAN+rVV10", "program": "our DFT code", "energy_above_hull_meV_per_atom": 30, "magnetic_order": "none"}, "run_times": {"this_property": ["Our DFT code, r²SCAN+rVV10 single point with Bader charges (6 atoms, 560 k-points): 29 s on 4 vCPUs (Intel Xeon)."]}}